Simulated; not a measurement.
{"formula": "Na2Zn2Si2O7", "space_group": "Ama2", "property": "effective masses", "method": {"name": "r²SCAN without spin–orbit coupling or phonons, as the bare bands' conductivity masses, averaged over each edge's carriers at 300 K", "program": "The DFT code and BoltzTraP2 26.3.1", "known_error": "We have no test on bands as narrow as its holes', whose masses depend strongly on the functional, and whose real carriers often hop as small polarons, while in our tests the electrons' masses of 12 semiconductors were 8% off HSE06's."}, "notes": ["A carrier's mass is the harmonic mean over directions.", "The distance to the next band is the least at one k-point, among the states within 0.1 eV of the edge.", "Coordinates of k are in the reciprocal axes of the conventional cell.", "The remaining notes are on the crystal's structure and ground state.", "The gap in r²SCAN is typically 20 to 30% too narrow, by our tests."], "values": {"electron_mass_mₑ": 0.46, "electron_masses_by_direction_mₑ": {"along b": 0.45, "along c": 0.45, "along a": 0.48}, "electron_density_of_states_mass_mₑ": 0.46, "effective_density_of_conduction_states_at_300_K_per_cm3": 7.7e+18, "conduction_bottom_at": "Γ", "distance_to_the_next_conduction_band_eV": 0.74, "hole_mass_mₑ": 4.9, "hole_masses_by_direction_mₑ": {"along c": 2.4, "along b": 7.3, "along a": 18}, "hole_density_of_states_mass_mₑ": 7.7, "effective_density_of_valence_states_at_300_K_per_cm3": 5.4e+20, "valence_top_at": "near k = (0, 0.01, 0.64)", "distance_to_the_next_valence_band_eV": 0.0}, "structure": {"cell": {"a": 13.634, "b": 9.2, "c": 5.089}, "sites": [["Na", "4a", 0, 0, 0], ["Na", "4b", 0.25, 0.0361, 0.0139], ["Zn", "8c", 0.0801, 0.2141, 0.5474], ["Si", "8c", 0.1403, 0.3787, 0.0407], ["O", "4b", 0.25, 0.312, 0.1173], ["O", "8c", 0.0625, 0.2636, 0.1735], ["O", "8c", 0.1271, 0.3875, 0.7266], ["O", "8c", 0.1285, 0.036, 0.6785]], "relaxed_in": "r²SCAN", "starting_structure": "a calculated one from the Materials Project"}, "ground_state": {"method": "r²SCAN", "program": "dft", "energy_above_hull_meV_per_atom": 0, "magnetic_order": "none"}, "run_times": {"this_property": ["r²SCAN single point with band energies, 6 runs (26 atoms, 30 k-points): from 11 s (bands at 42 k-points) to 61 s (bands at 320 k-points) on 16 vCPUs (AMD EPYC), summing to 3.4 min.", "r²SCAN single point with band energies (26 atoms, 30 k-points, bands at 1 k-point): 18 s on 4 vCPUs (AMD EPYC).", "BoltzTraP2, band interpolation and Boltzmann transport (26 atoms, 9 bands, 365 irreducible k-points): 17 s on 4 vCPUs (Intel Xeon).", "Together these used 57 vCPU-minutes."]}}